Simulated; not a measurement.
{"formula": "Ba", "space_group": "Im-3m", "property": "the elastic constants, and the bulk, shear and Young's moduli", "method": {"name": "small strains, starting from the crystal as relaxed in PBE+D3", "program": "our DFT code", "run_in": "PBE+D3", "as_run": ["Our DFT code strained the relaxed crystal, in PBE+D3."], "in_general": "The cell is strained slightly along each independent direction, its atoms are relaxed, and the elastic constants are read from the stresses, in the ground state's own method and magnetic order. The moduli are Hill's means for a dense polycrystal at 0 K. They say how a perfect crystal gives at first, and nothing of when it yields or breaks. Our DFT code, VASP or ABINIT gives the forces and stresses, and our own scripts fit the constants to them. Outside our DFT code they also relax the atoms, and they correct VASP's stress for its cutoff."}, "notes": ["Our DFT code strained the relaxed crystal, in PBE+D3."], "caution": "Some of these results are doubtful; see the notes after them.", "structure": {"cell": {"a": 4.923}, "sites": [["Ba", "2a", 0, 0, 0]], "relaxed_in": "PBE+D3", "starting_structure": "a measured one from the Crystallography Open Database"}, "values": {"bulk_modulus_in_GPa": 9, "shear_modulus_in_GPa": 6, "Young's_modulus_in_GPa": 15}, "notes_on_the_results": {"notes": ["Elastic constants in GPa (atoms relaxed under strains of about 2%): C₁₁ = 12.4, C₁₂ = 7.4, C₄₄ = 11.0.", "A polycrystal, by Hill's mean: bulk modulus 9.1 GPa, shear modulus 6.2 GPa, Young's modulus 15.1 GPa, Poisson's ratio 0.22. The crystal is so anisotropic that the mean is only a rough guide, since Reuss's and Voigt's bounds put the shear modulus between 4.7 and 7.6 GPa."]}, "run_times": {"this_calculation": ["Our DFT code, PBE+D3 relaxation in a fixed cell for the elastic constants, 2 runs (1 atom, 19×19×19 k-mesh, 1 step): 8 to 9 s each on 4 vCPUs (AMD EPYC)."]}}